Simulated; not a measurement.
{"formula": "Hf3Ni4Sb2As2", "space_group": "I-42m", "property": "lattice thermal conductivity", "of": {"temperature_K": 300}, "method": {"name": "the phonons' Boltzmann equation with three-phonon, four-phonon and isotope scattering, and wave-like tunnelling between branches, on forces from r²SCAN", "program": "The DFT code, phono3py 4.13 and FourPhonon 1.3, with our own scripts for the force constants", "known_error": "In our test of r²SCAN near 300 K on 44 crystals that are bonded in three dimensions, it lay typically 13% above single crystals' measured values and 50% above polycrystals', and one in ten was off by a factor of 2."}, "notes": ["The crystal is taken as perfectly ordered, and any mixing of its elements on one kind of site, as in a solid solution, would usually lower the conductivity, and greatly if their masses differ widely.", "The conductivity is a mean over directions, for the perfect lattice as it is at 0 K, whether or not that survives to this temperature.", "The force constants were fitted to the forces in 126 randomly displaced supercells, with Born charges found by perturbation theory with r²SCAN.", "The strongest bonds set the cubic forces' share, which says little of a loosely held atom.", "The carriers' medians are weighted by the heat that each mode carries, and that of the free path needn't be the product of the other two. These medians follow whichever modes still carry the heat, so more scattering can raise them.", "Branches are counted from the lowest at each wavevector.", "The phonons' mesh has 810 wavevectors, and a listed mode's share of the heat is that of all its equivalent wavevectors together. The modes nearest Γ also stand for the longer waves that the mesh misses, so their shares, and those of the lowest frequencies, depend on the mesh.", "Tunnelling between branches is in the conductivity, and is left out of the shares of the heat and of the medians.", "An element's sites are numbered in the order in which the structure lists them.", "Wavevectors q are in the reciprocal axes of the conventional cell.", "The values leave out spin–orbit coupling."], "caution": "The crystal's structure or ground state is in some doubt; see the notes after the results.", "values": {"conductivity_W_per_m_K": 6.5, "conductivity_by_axis_W_per_m_K": {"a": 6.7, "b": 6.7, "c": 6.2}, "isotopically_pure_conductivity_W_per_m_K": 6.6, "conductivity_in_100_nm_grains_W_per_m_K": 3.7, "conductivity_by_axis_within_one_100_nm_grain_W_per_m_K": {"a": 3.9, "b": 3.9, "c": 3.4}, "frequency_below_which_heat_is_carried_in_100_nm_grains_cm-1": {"50%": 64, "90%": 133}, "percent_of_heat_by_the_lowest_three_branches_in_100_nm_grains": 78, "lattice_thermal_diffusivity_mm2_per_s": 3.1, "isochoric_heat_capacity_MJ_per_m3_K": 2.11, "heat_carriers": {"median_free_path_nm": 64, "median_speed_km_per_s": 2.5, "median_lifetime_ps": 20, "percent_of_heat_capacity_that_carries_half_the_heat": 0.85}, "frequency_below_which_heat_is_carried_cm-1": {"50%": 50, "90%": 109}, "percent_of_heat_by_frequency_cm-1": {"0 to 20": 8, "20 to 40": 25, "40 to 60": 27, "60 to 80": 21, "80 to 100": 7, "100 to 120": 4, "120 to 140": 2, "140 to 160": 1, "over 160": 4}, "percent_of_heat_by_branch": {"1": 26, "2": 30, "3": 31, "4": 1, "5": 1, "6": 1, "7 to 33": 10}, "modes_that_carry_the_most_heat": [{"branch": 3, "at": "q = (1/9, 0, 1/5)", "equivalent_wavevectors": 8, "frequency_cm-1": 40, "speed_km_per_s": 4.6, "lifetime_ps": 46, "percent_of_heat": 4.7}, {"branch": 3, "at": "q = (1/9, 0, 0)", "equivalent_wavevectors": 4, "frequency_cm-1": 30, "speed_km_per_s": 4.7, "lifetime_ps": 61, "percent_of_heat": 4.0}, {"branch": 2, "at": "q = (1/9, 0, 0)", "equivalent_wavevectors": 4, "frequency_cm-1": 17, "speed_km_per_s": 2.7, "lifetime_ps": 160, "percent_of_heat": 3.5}, {"branch": 3, "at": "q = (0, 0, 1/5)", "equivalent_wavevectors": 2, "frequency_cm-1": 27, "speed_km_per_s": 4.6, "lifetime_ps": 96, "percent_of_heat": 2.8}, {"branch": 3, "at": "q = (1/9, 1/9, 1/5)", "equivalent_wavevectors": 8, "frequency_cm-1": 49, "speed_km_per_s": 4.5, "lifetime_ps": 30, "percent_of_heat": 2.7}, {"branch": 1, "at": "q = (1/9, 0, 1/5)", "equivalent_wavevectors": 8, "frequency_cm-1": 22, "speed_km_per_s": 2.6, "lifetime_ps": 74, "percent_of_heat": 2.5}, {"branch": 1, "at": "q = (1/9, 0, 0)", "equivalent_wavevectors": 4, "frequency_cm-1": 16, "speed_km_per_s": 2.6, "lifetime_ps": 110, "percent_of_heat": 2.3}, {"branch": 2, "at": "q = (1/9, 0, 1/5)", "equivalent_wavevectors": 8, "frequency_cm-1": 23, "speed_km_per_s": 2.7, "lifetime_ps": 61, "percent_of_heat": 2.1}], "heat_capacity_weighted_anharmonic_linewidth_percent_of_frequency": 0.83, "cubic_forces_at_classical_thermal_displacements_percent_of_harmonic": 14, "four_phonon_percent_of_heat_carrying_phonons_scattering": 2, "tunnelling_percent_of_conductivity": 2}, "structure": {"cell": {"a": 5.969, "c": 11.409}, "sites": [["Hf", "2a", 0, 0, 0], ["Hf", "4d", 0, 0.5, 0.25], ["Ni", "8i", 0.2431, 0.2431, 0.1229], ["Sb", "4e", 0, 0, 0.2647], ["As", "4c", 0, 0.5, 0]], "relaxed_in": "r²SCAN", "starting_structure": "a calculated one from the Open Quantum Materials Database"}, "ground_state": {"method": "r²SCAN", "program": "dft", "energy_above_hull_meV_per_atom": 49, "magnetic_order": "none"}, "notes_on_the_results": {"notes": ["The conductivity would be 2% higher without four-phonon scattering, and unchanged in the relaxation-time approximation.", "Our own correction for the longest sound waves, which phono3py's mesh samples poorly, gives 13% of the conductivity.", "The grains' walls are taken to scatter every phonon. The conductivity in grains includes 0.13 W/(m K) of tunnelling, which was calculated again with the walls' scattering added to the modes' widths. The values by axis within one grain include tunnelling.", "By the fitted force constants, the lowest optical mode at Γ is 100 cm⁻¹, moving the atoms mostly perpendicular to c, with 62% of its kinetic energy on Hf (53% on Hf2) and 28% on Sb; and the lowest mode of the waves that double the cell, at the zone-boundary point q = (0, 0, 1), is 59 cm⁻¹, moving the atoms mostly perpendicular to c, with 52% of its kinetic energy on Hf (43% on Hf2), 29% on Sb and 18% on Ni. A mode can be low because its atoms are heavy, so these shares needn't show which atom is held most loosely.", "A separate calculation of its harmonic spectrum, by frozen waves, found no imaginary mode at its own wavevectors.", "The remaining notes are on the crystal's structure and ground state.", "Without spin–orbit coupling, a narrow gap in r²SCAN of a compound of Sb, Te, Hg or Tl can be too wide as well as too narrow."]}, "run_times": {"this_property": ["Drawing of randomly displaced supercells: 1 s on 4 vCPUs (AMD EPYC).", "r²SCAN single point, 104 runs: from 8 s (44 atoms, 2×2×2 k-mesh) to 84 s (55 atoms, 12 k-points) on 16 vCPUs, summing to 53 min.", "r²SCAN single point, 26 runs (33 atoms): from 41 s (9 k-points) to 2.5 min (12 k-points) on 4 vCPUs (Intel Xeon), summing to 32 min.", "r²SCAN DFPT permittivity and Born charges with their ground state (11 atoms, 147 k-points, further k-points of its own for the field's response): 1.8 min on 16 vCPUs (Intel Xeon).", "phono3py and FourPhonon, phonon Boltzmann transport with three-phonon scattering and randomly sampled four-phonon processes, after a fit of force constants to given forces (11 atoms, 810 three-phonon q-points): 2.9 min on 16 vCPUs (Intel Xeon).", "Together these used 18 vCPU-hours."]}}